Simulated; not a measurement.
{"formula": "BaCa2", "space_group": "C2/m", "property": "magnetic ground state among collinear orders", "method": {"name": "r²SCAN", "program": "dft", "known_error": "On metals with no moment on V to Ni or in an f shell in our tests, it told rightly whether a magnet has a net moment or is an antiferromagnet in 4 of 7, gave moments to 7 of 18 that have no magnetic order, and made weak magnets' moments several times too large. Its competing phases and elements may have used any of our builds. Put on one zero, their energies agreed within 0.13 meV per atom in nine of ten, but about one magnetic run in fifty ended in another state."}, "notes": ["The moments are spins alone, and a site's is that within a sphere whose radius is about 0.4 of its atom's shortest bond.", "A label such as Ca1 counts that element's sites, in the structure's order."], "caution": "Some of these results are doubtful; see the notes after them.", "values": {"magnetic_order": "ferromagnetic", "kind_of_order_is_decided_in_this_method": false, "net_moment_μB_per_formula_unit": 0.09, "magnetisation_T": 0.007, "site_moments_μB": {"Ca1": -0.05}, "spin_polarisation_at_fermi_level_percent": -7, "list_of_orders": [{"order": "parallel spins", "energy_meV_per_magnetic_atom": 0}, {"order": "weak moments", "energy_meV_per_magnetic_atom": 77}, {"order": "no moments", "energy_meV_per_magnetic_atom": 120}]}, "structure": {"cell": {"a": 15.544, "b": 4.17, "c": 9.662, "beta": 104.92}, "sites": [["Ba", "4i", 0.024, 0, 0.2938], ["Ca", "4i", 0.2973, 0, 0.3582], ["Ca", "4i", 0.3493, 0, 0.9685]], "relaxed_in": "r²SCAN", "starting_structure": "a calculated one from the Alexandria database"}, "ground_state": {"method": "r²SCAN", "program": "dft", "energy_above_hull_meV_per_atom": 0}, "notes_on_the_results": {"notes": ["A rougher run with slight opposed spins ended close enough in energy to parallel spins that those may not be the lowest, so the kind of order isn't decided.", "By their coarse meshes of k-points, the list's energies can be several meV off.", "The polarisation is averaged over about 0.1 eV, and is negative since it favours the minority spin.", "DFT often gives a metal weak moments that the real one lacks, so this one's may not be real.", "This is the lowest state found from seven collinear starts. The list's distances and energies, per magnetic atom, are from rougher runs with fewer k-points, on the structure relaxed from parallel spins. With the two compared states relaxed and with the full k-points, the best other state, which has no moments, lies 117 meV per magnetic atom higher. One rougher run, whose opposed spins are slight within the atomic spheres, ended 55 meV per magnetic atom above parallel spins, and isn't counted among the other states. So parallel spins may lead by less or not at all. The atoms that count as magnetic here are half of the Ca."]}}